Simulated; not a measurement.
{"formula": "CH5FO4PSc", "space_group": "P2_12_12_1", "property": "lattice thermal conductivity", "of": {"temperature_K": 300}, "method": {"name": "the phonons' Boltzmann equation with three-phonon, four-phonon and isotope scattering, and wave-like tunnelling between branches, on forces from r²SCAN+rVV10", "program": "The DFT code, phono3py 4.13 and FourPhonon 1.3, with our own scripts for the force constants", "known_error": "In our tests near 300 K, some in PBEsol, crystals that were too anharmonic for this method or had imaginary modes came out at 0.3 to 4 times the measured value."}, "notes": ["An element's sites are numbered in the order in which the structure lists them.", "Wavevectors q are in the reciprocal axes of the conventional cell.", "The remaining notes are on the crystal's structure and ground state.", "The gap in r²SCAN+rVV10 is typically 20 to 30% too narrow, by our tests."], "caution": "Some of these results are doubtful; see the notes after them.", "structure": {"cell": {"a": 7.41, "b": 8.061, "c": 8.557}, "sites": [["Sc", "4a", 0.1358, 0.2427, 0.482], ["H", "4a", 0.0311, 0.0176, 0.2425], ["H", "4a", 0.0548, 0.1864, 0.9329], ["H", "4a", 0.1823, 0.3161, 0.0606], ["H", "4a", 0.2131, 0.7789, 0.3965], ["H", "4a", 0.2413, 0.0343, 0.2175], ["C", "4a", 0.1628, 0.2782, 0.9393], ["P", "4a", 0.1098, 0.4554, 0.8235], ["O", "4a", 0.0631, 0.0356, 0.611], ["O", "4a", 0.0733, 0.4036, 0.6549], ["O", "4a", 0.1383, 0.0752, 0.2789], ["O", "4a", 0.2293, 0.4243, 0.3329], ["F", "4a", 0.121, 0.7819, 0.0873]], "relaxed_in": "r²SCAN+rVV10", "starting_structure": "a measured one from the Crystallography Open Database"}, "values": {"conductivity_W_per_m_K": null}, "ground_state": {"method": "r²SCAN+rVV10", "program": "dft", "energy_above_hull_meV_per_atom": 32, "magnetic_order": "none"}, "notes_on_the_results": {"notes": ["The conductivity isn't settled, since the calculation gives its phonons a mean width of 29.4% of their frequencies, counting none as over 100%, which is too wide for the method, whose limit is 8%. That width may be the method's error, since the crystal has stiff bonds, with phonons up to 3662 cm⁻¹, and where such bonds swing, as in a molecular ion, this method can overstate four-phonon scattering. Without four-phonon scattering, whose calculated rates are unsure once they are so high, the mean width would be 3.3%. The fitted force constants give no imaginary phonon.", "The solution itself came to 1.93 W/(m K), as a mean over directions. That and the figures below may be far off, and count as no values. In our tests, crystals that were too anharmonic mostly came out at 0.4 to 0.9 times their measured conductivities, but CuI at 4 times. The force constants were fitted to the forces in 70 randomly displaced supercells, with Born charges found by perturbation theory with r²SCAN.", "By direction, the solution came to 2.46 W/(m K) along a, 1.69 along b and 1.65 along c.", "The heat capacity is 2.24 MJ/(m³ K). In displacements as large as classical thermal motion's, the cubic forces are 16% of the harmonic ones. The strongest bonds set that figure, which says little of a loosely held atom. Over all the modes, most of which carry little heat, the phonons' widths are on average 29.4% of their frequencies, and would be 3.3% without four-phonon scattering. Four-phonon collisions make 42% of the scattering of those that carry the heat.", "Half of the heat is carried by phonons below 45 cm⁻¹, and nine tenths below 226, in a spectrum that reaches 3662 and whose widest gap runs from 1647 to 3033. Half is carried by free paths of over 6.3 nm, in modes that hold 0.42% of the heat capacity. Half is carried by phonons that are faster than 2.7 km/s, and half by those that live longer than 2.5 ps. These medians follow whichever modes still carry the heat, so more scattering can raise them.", "By frequency, in steps of 50 cm⁻¹ from zero, the shares of the heat are 60, 20, 3, 3, 4, 0, 2 and 3%, with 3% above 400. By branch, counted from the lowest at each wavevector, the first 6 carry 31, 28, 17, 2, 1 and 0%, and the other 150 together 21%.", "These are the 8 modes with the largest shares of the heat on this mesh of 75 wavevectors, each with its number of equivalent wavevectors, its frequency, speed and lifetime, and their joint share: branch 2 at q = (0, 1/5, 0), ×2, 35 cm⁻¹, 3.9 km/s, 7.6 ps, 9.4%; branch 3 at q = (0, 1/5, 0), ×2, 42 cm⁻¹, 4.6 km/s, 4.2 ps, 7.3%; branch 2 at q = (1/5, 0, 0), ×2, 30 cm⁻¹, 3.1 km/s, 6.8 ps, 5.9%; branch 1 at q = (0, 1/5, 0), ×2, 27 cm⁻¹, 3.0 km/s, 7.7 ps, 5.8%; branch 1 at q = (1/5, 1/5, 1/3), ×8, 48 cm⁻¹, 2.5 km/s, 2.5 ps, 5.5%; branch 1 at q = (0, 1/5, 1/3), ×4, 40 cm⁻¹, 2.8 km/s, 3.1 ps, 5.5%; branch 2 at q = (1/5, 1/5, 0), ×4, 45 cm⁻¹, 3.1 km/s, 3.0 ps, 4.8%; branch 1 at q = (1/5, 0, 0), ×2, 27 cm⁻¹, 2.7 km/s, 6.3 ps, 4.3%. The modes nearest Γ also stand for the longer waves that the mesh misses, so their shares, and those of the lowest frequencies, depend on the mesh. The four-phonon rates are sampled at random, so the lifetime and share of a mode that is scattered mostly that way can be far off.", "It would be 23% higher without four-phonon scattering, the same with one isotope of each element, and the same by relaxation times. Tunnelling between modes gives 81% of it, or 1.6 W/(m K), which is left out of the shares of the heat above. Our own correction for the longest sound waves, which phono3py's mesh samples poorly, gives 4% of the conductivity. In grains of 100 nm, whose walls scatter every phonon, it is 1.89 W/(m K), or 98% as much. That includes 1.6 W/(m K) of tunnelling, which was calculated again with the walls' scattering added to the modes' widths. Of the heat in those grains, tunnelling aside, half is carried below 47 cm⁻¹ and nine tenths below 239, and the lowest three branches carry 72%. With tunnelling, the conductivity within such a grain is 2.43 W/(m K) along a, 1.62 along b and 1.63 along c. Tunnelling isn't calculated again for the mean values without four-phonon scattering and with one isotope of each element, but is held at 1.6 W/(m K).", "By the fitted force constants, the lowest optical mode at Γ is 62 cm⁻¹, moving the atoms mostly along a, with 29% of its kinetic energy on O (16% on O1), 19% on C, 18% on P, 14% on F and 14% on Sc; and the lowest mode of the waves that double the cell, at q = (1/2, 0, 0), is 48 cm⁻¹, with 49% of its kinetic energy on O (14% on O2 and 14% on O4), 18% on P, 14% on Sc and 10% on F. A mode can be low because its atoms are heavy, so these shares needn't show which atom is held most loosely.", "At 300 K its phonons are strongly damped. Heat then also shifts their frequencies, which is left out, and can change the value by a third or more. The widths and the four-phonon share may be too high, and the conductivity too low, since the crystal has stiff bonds, with phonons up to 3662 cm⁻¹, and where such bonds swing, as in a molecular ion, this method can overstate four-phonon scattering. Hydrogen's zero-point motion is large, and its effect on the force constants is left out. In our test, r²SCAN gave LiH 1.5 times its measured conductivity, and NaH 3 times a pressed pellet's.", "A separate calculation of its harmonic spectrum, by frozen waves, found no imaginary mode at its own wavevectors."]}, "run_times": {"this_property": ["Drawing of randomly displaced supercells: 9 s on 4 vCPUs (Intel Xeon).", "r²SCAN+rVV10 single point, 74 runs: from 7 s (260 atoms, 1 k-point) to 85 s (260 atoms, 4 k-points) on 16 vCPUs, summing to 35 min.", "r²SCAN DFPT permittivity and Born charges with their ground state (52 atoms, 3×3×3 k-mesh, further k-points of its own for the field's response): 43 s on 16 vCPUs (Intel Xeon).", "phono3py and FourPhonon, phonon Boltzmann transport with three-phonon scattering and randomly sampled four-phonon processes, after a fit of force constants to given forces (52 atoms, 75 three-phonon q-points): 23 min on 16 vCPUs (AMD EPYC).", "Together these used 16 vCPU-hours."]}}